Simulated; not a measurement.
{"title": "Further dissociation, on bare Rh(111): first SiH₄ dissociates at its bond to H; and in this step the fragment gives H to the face", "sort": "further dissociation", "process": "Steps of this sort occur in chemical vapour and atomic layer deposition. These molecules and this surface are one of many combinations that were calculated for comparison, and need not be a working process.", "equation": "SiH₃* → SiH₂* + H*", "notation": "A star marks what is bound to the surface.", "surface": "bare Rh(111), carrying the product of SiH₄ → SiH₃* + H*. Its Si atom is bonded to three Rh of the face's own", "molecules": ["SiH₄, silane"], "series": [{"series": "on several surfaces: first SiH₄ dissociates at its bond to H; and in this step the fragment gives H to the face", "what_changes": "the surface", "here": "bare Rh(111)"}, {"series": "on bare Rh(111): SiH₄ loses one H after another, the first as it arrives from the gas", "what_changes": "the number of ligands already lost", "here": 1}], "method": {"slab": "The slab was cut from the bulk crystal, with 4 atomic layers. The lowest 2 are held at the bulk's places. The cell has r²SCAN+rVV10's own lattice constants. For this record DFT relaxed all but the 32 held atoms of the slab's 69 (Rh₆₄SiH₄), in a periodic cell of 10.71 by 10.71 Å at 120° (0.99 nm²) that is 22.5 Å high.", "dft": "Plane-wave PAW DFT in our DFT code, with a cutoff of 510 eV (around which the plane waves fade out), a 3×3 mesh of k-points centred on Γ, Gaussian smearing of 0.2 eV and a dipole correction. Structures were converged on r²SCAN+rVV10's own forces, to 0.03 eV/Å unless a doubt says otherwise, by our optimiser, in which a learned potential only chooses the next point. Each energy is then a single point with a search for lower electronic states, magnetic ones included. That search keeps the metal's magnetic order.", "search": "Paths were searched with the potential PET-MAD (PET-MAD-S 1.6, learned from r²SCAN without spin), with D3(BJ) added. From 3 choices of reacting atoms it relaxed 192 poses with the bonds half made, tried to climb from 6 of them to saddles, and drove the bonds from 20 other starts, and found 23 paths, repeats included. A second learned potential made 118 further searches for saddles. The path that is given began as the second potential's proposal. 7 of the lowest paths were then tried in DFT. The record gives one that runs downhill from the gas if there is one, and otherwise the lowest, preferring those without side reactions. Each saddle has a negative curvature in DFT, and was followed down on both sides. A lower path, or another reaction altogether, may exist.", "zero_point_terms": "They are harmonic, from the vibrations of 8 atoms at and around the reacting bonds, with all the others held. Each is for r²SCAN+rVV10's own states, and needn't suit a method whose value is between others."}, "known_errors": ["This sort of step hasn't been checked against measurements. Where 17 of our saddles' energies from the gas were set against experiments, mostly for small molecules on silicon and metals, r²SCAN+rVV10 was off by 0.38 eV on average (70% of their mean size), and too low in 16. On the same structures the error was 0.30 eV (55%) in rev-vdW-DF2, 0.28 eV (51%) in RPBE.", "In 97 random steps of this kind, searched with one potential, a second search with twice the tries found a path more than 0.1 eV lower, or one with no barrier, in 16, where barriers averaged 0.9 eV. Three slower ones hadn't ended, and neither search can find a mechanism that wasn't among its routes.", "On our structures, mostly of non-metals, VASP's single points repeated 133 of r²SCAN+rVV10's barriers to 0.008 eV on average (1% of their mean size), and 159 reaction energies to 0.012 eV (1%). A finer k-mesh moved such values by under 0.01 eV on average (under 1%), and by 0.17 eV at most.", "Energies are electronic ones, extrapolated to no smearing, with no zero-point, thermal or entropy terms and no spin–orbit coupling. They hold for this slab and coverage, and the slab's size wasn't varied for this case."], "doubts": ["Some of these results are doubtful; see the notes after them."], "reacting_bonds": {"site_and_mechanism": "towards a RhH bonded to nine Rh and one Si", "bonds_to_break": ["Si65–H66"], "pairs_that_the_search_drew_together": ["H66–Rh63"]}, "outcome": "One saddle was found on the path.", "values": [{"quantity": "barrier"}, {"quantity": "reverse barrier"}, {"quantity": "reaction energy"}, {"quantity": "reaction energy to the lowest product found"}], "notes": ["In rev-vdW-DF2 the atoms' moments differ much from r²SCAN+rVV10's in the surface before the step, the saddle and the path's end.", "In RPBE the atoms' moments differ much from r²SCAN+rVV10's in the surface before the step, the saddle and the path's end."], "states": {"about": "All of these are r²SCAN+rVV10's, unless a key names another method. An atom's number is its place in the cell, and a bonded neighbour is any atom within about 1.3 times the sum of the covalent radii, which at a saddle can be a mere contact. Energies count from the surface before the step, with any arriving gas far away. An imaginary wavenumber is from DFT's curvature along a direction that the optimiser's model gave, so its size is a lower limit. Stiff vibrations are the harmonic ones above 1300 cm⁻¹, of the atoms around the reacting bonds alone. Atoms' moments are Hirshfeld's. A d band's centre is taken from 10 eV below the Fermi level to 5 eV above. The dipole is the whole cell's, and is positive where its positive end is on top.", "in_order": [{"state": "the surface before the step", "is": "a minimum", "energy_eV": 0.0, "lengths_Å": {"Si65–H66": 1.49, "H66–Rh63": 3.5}, "stiff_vibrations_per_cm": [2164], "bonded_neighbours_Å": {"Rh63": "H69 1.77, Si65 2.28, 9 Rh at 2.68 to 2.75", "Si65": "H66 1.49, Rh51 2.28, Rh63 2.28, Rh52 2.28", "H66": "Si65 1.49"}, "bader_charges_e": {"Rh63": -0.34, "Si65": 1.76, "H66": -0.65}, "moments_muB": {"cell": 1.03, "Rh63": -0.15, "Si65": 0.02, "H66": 0.0}, "work_function_eV": 5.02, "d_band_centres_from_the_fermi_level_eV": {"Rh63": -2.29}, "cell's_moment_by_method_muB": {"r²SCAN+rVV10": 1.0, "rev-vdW-DF2": 0.0, "RPBE": 0.0}, "dipole_e_Å": 0.12}, {"state": "the path's start", "is": "a minimum", "energy_eV": 0.43, "lengths_Å": {"Si65–H66": 1.9, "H66–Rh63": 1.61}, "other_bonds_since_the_reactants": "Rh54–H69 formed, and Rh63–H69 parted"}, {"state": "the saddle", "is": "a saddle", "energy_eV": 0.44, "lengths_Å": {"Si65–H66": 2.24, "H66–Rh63": 1.58}, "imaginary_wavenumber_per_cm": 253, "stiff_vibrations_per_cm": [1960], "bonded_neighbours_Å": {"Rh63": "H66 1.58, Si65 2.33, 9 Rh at 2.65 to 2.77", "Si65": "Rh51 2.29, Rh52 2.29, Rh63 2.33", "H66": "Rh63 1.58"}, "bader_charges_e": {"Rh63": -0.3, "Si65": 0.99, "H66": -0.08}, "moments_muB": {"cell": 1.01, "Rh63": -0.09, "Si65": -0.01, "H66": 0.0}, "work_function_eV": 5.14, "dipole_e_Å": 0.05, "other_bonds_since_the_reactants": "Rh54–H69 formed, and Rh63–H69 parted"}, {"state": "the path's end", "is": "a minimum", "energy_eV": 0.19, "lengths_Å": {"Si65–H66": 2.87, "H66–Rh63": 1.83}, "bonded_neighbours_Å": {"Rh63": "H66 1.83, Si65 2.30, 9 Rh at 2.65 to 2.76", "Si65": "Rh52 2.28, Rh51 2.30, Rh63 2.30", "H66": "Rh58 1.79, Rh63 1.83, Rh62 1.87"}, "bader_charges_e": {"Rh63": -0.29, "Si65": 0.96, "H66": -0.14}, "moments_muB": {"cell": 1.07, "Rh63": -0.14, "Si65": 0.0, "H66": 0.0}, "work_function_eV": 5.16, "dipole_e_Å": 0.04, "other_bonds_since_the_reactants": "Rh54–H69, Rh58–H66 and Rh62–H66 formed, and Rh63–H69 parted"}]}, "structures": {"about": "Positions in Å of the reacting groups and the atoms that hold them, with the vacuum along +z. The slab is periodic in its plane, so two bonded atoms may be printed a cell apart. The minima and saddles are r²SCAN+rVV10's.", "the path's start": "Rh51 2.70 1.52 12.60; Rh52 1.33 3.90 12.60; Rh58 -1.33 -0.80 12.53; Rh62 1.33 -0.81 12.50; Rh63 -0.05 1.52 12.61; Si65 1.38 2.34 14.28; H66 -0.27 1.39 14.20", "the saddle": "Rh51 2.70 1.52 12.60; Rh52 1.33 3.90 12.60; Rh58 -1.33 -0.80 12.54; Rh62 1.33 -0.82 12.50; Rh63 -0.05 1.52 12.62; Si65 1.38 2.34 14.27; H66 -0.52 1.17 14.09", "the path's end": "Rh51 2.72 1.53 12.60; Rh52 1.34 3.92 12.59; Rh58 -1.35 -0.81 12.56; Rh62 1.36 -0.82 12.52; Rh63 -0.04 1.54 12.61; Si65 1.35 2.36 14.25; H66 -0.03 -0.05 13.51"}, "notes_on_the_results": {"doubts": ["On the prepared surface two H had left the Si atom, which the equations don't show.", "In r²SCAN+rVV10 this slab is slightly lower with weak magnetic moments, which are probably an artefact of the functional.", "The path's start lies 0.43 eV above the surface before the step. No path up to it was converged, so a higher saddle may lie there."]}, "run_times": ["search for the lowest product with the learned potential PET-MAD and D3(BJ), 2 runs (69 atoms): 388 to 447 s each on 16 vCPUs (AMD EPYC).", "first guesses at the step's saddles with the learned potential PET-MAD and D3(BJ), 2 runs (69 atoms): 269 to 363 s each on 16 vCPUs (AMD EPYC).", "relaxations with a learned potential, and not DFT, 2 runs (69 atoms): 17 to 34 s each on one shared H100.", "checks of the proposed structures with the learned potential PET-MAD and D3(BJ), 3 runs (69 atoms): 20 to 95 s each on 8 vCPUs (AMD EPYC, Intel Xeon).", "r²SCAN+rVV10 relaxation in our DFT code, with the learned potential PET-MAD choosing the steps, 8 runs (64 to 69 atoms): 109 to 3,258 s each on 16 vCPUs (AMD EPYC, AMD EPYC 9755, Intel Xeon).", "r²SCAN+rVV10 single point in our DFT code, with a search for lower electronic states, 11 runs (64 to 69 atoms): 333 to 1,765 s each on 16 vCPUs (AMD EPYC, Intel Xeon, Intel Xeon Platinum 8488C).", "r²SCAN+rVV10 relaxation of a molecule in our DFT code, with the learned potential PET-MAD choosing the steps (5 atoms): 16 s on 8 vCPUs (AMD EPYC).", "r²SCAN+rVV10 single point of a molecule in our DFT code, with a search for lower electronic states (5 atoms): 19 s on 8 vCPUs (AMD EPYC).", "search for the step's paths with the learned potential PET-MAD and D3(BJ) (69 atoms): 2,488 s on 16 vCPUs (AMD EPYC).", "searches for saddles and their ends with a learned potential, and not DFT, 3 runs (69 atoms): 4 to 292 s each on one shared H100.", "turning groups about their bonds, with no energies: 3 s on 4 vCPUs (AMD EPYC).", "r²SCAN+rVV10 search for saddles and their ends in our DFT code, with the learned potential PET-MAD choosing the steps (69 atoms): 7,813 s on 16 vCPUs (Intel Xeon).", "rev-vdW-DF2 single point in our DFT code, with a search for lower electronic states, 2 runs (69 atoms): 173 to 232 s each on 16 vCPUs (AMD EPYC, Intel Xeon).", "RPBE single point in our DFT code, with a search for lower electronic states, 2 runs (69 atoms): 275 to 301 s each on 16 vCPUs (Intel Xeon, Intel Xeon 6975P-C).", "rev-vdW-DF2 single points on 2 structures in our DFT code, with a search for lower electronic states (69 atoms): 566 s on 16 vCPUs (Intel Xeon).", "RPBE single points on 2 structures in our DFT code, with a search for lower electronic states (69 atoms): 703 s on 16 vCPUs (Intel Xeon).", "r²SCAN+rVV10 force constants by finite differences in our DFT code, 3 runs (69 atoms): 2,543 to 4,653 s each on 16 vCPUs (AMD EPYC, Intel Xeon)."]}